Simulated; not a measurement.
{"step": "acac* → CH3CCHC(CH3)O* + O*", "abbreviations": {"acac": "acetylacetonate, C5H7O2"}, "face": "NiAl(100)", "about": "Part of a network of reactions for the thermal atomic layer deposition of NiAl on itself. The slab was cut from the crystal at rev-vdW-DF2's lattice (a = 2.881 Å), and is 8.6 Å thick, with its lowest 57% of atoms held and Al outermost. In rev-vdW-DF2 its surface energy is 26% above that of the lowest face that was tried, (110), at chemical potentials midway between those of the film's equilibria with its two neighbouring solids. In rev-vdW-DF2's tests of this slab with Cl, CO and an adatom, a finer k-mesh than the energies' moved an energy of adsorption by up to 0.02 eV (1.4%), a wider cell (where the site was the same) by 0.007 eV (0.4%), and more held layers by 0.03 eV (1.9%), where the percentages are of those energies' mean size.", "method": "Plane-wave PAW DFT in our DFT code. rev-vdW-DF2 made the structures and vibrations, from starts that learned potentials proposed, and r²SCAN+rVV10, optB88-vdW and RPBE are single points on those structures. optB88-vdW is close kin to rev-vdW-DF2, so their agreement shows little, and RPBE has no dispersion, so it binds large fragments too weakly. A star marks what is adsorbed. Each fragment is alone in its cell on a clean face, where a film that grows is crowded and rough. Energies are electronic, with no zero-point energy unless they say so. The slab is Al48Ni36, with its lowest 48 atoms held, in a cell of 1.00 nm² by 27.5 Å, with a dipole correction. Its k-mesh is 2×2 shifted for structures and 3×3 shifted for energies, which are extrapolated from a Gaussian smearing of 0.2 eV. Each energy had a search for lower electronic states. rev-vdW-DF2's also tested for a magnet, and the other methods have spin only where it found one. Wavenumbers are with the slab held still, so by the reduced mass the stretch of a bond to one of its atoms is too low, by up to about half where that atom is much the lighter. Reactants and products are each at their lowest found, and apart, from runs that aren't among those timed here. Atoms count as bonded within 1.22 times the sum of their covalent radii plus 0.1 Å, and hollows of different stacking aren't told apart.", "search": "The learned potential PET-MAD began 18 scans and 40 guesses with the bonds half made, and refined the lowest, which it also tried at 24 other places. Another learned potential climbed from 32 copies of the lowest tops. DFT tried 3 of the lowest paths, and a lower one may exist. Moves between sites and conformers are taken to be faster than the step. One calculator jumped between all these structures, which is the likely cause of any warning on its trajectory's energy.", "known_errors": ["Against 15 barriers of small molecules on Ru, Rh, Ir and NiAl, derived from measurements (three are those of functionals that match molecular beams, one of them RPBE), the mean absolute error was 0.41 eV (46% of the mean size) in rev-vdW-DF2, 0.50 (55%) in r²SCAN+rVV10, 0.35 (39%) in optB88-vdW and 0.16 (18%) in RPBE. On average rev-vdW-DF2 put the 7 from the gas 0.56 eV (77%) too low, the 5 splittings on the surface 0.29 eV (31%) too low and the 3 recombinations 0.28 eV (22%) too high. In rev-vdW-DF2, 29 differences between them of over 0.2 eV (0.87 on average) were 58% off, and 86% had the right sign. So rev-vdW-DF2 missed our pass mark (0.2 eV and 25%, with differences under 50% off and 85% right in sign). RPBE met it. Trends between faces are barely tested. No measured case had a halogen, a precursor or a large ligand, or was on Mo or a silicide.", "A random 162 steps were searched again on PET-MAD alone, about three times as hard and from another seed. In rev-vdW-DF2 its top was over 0.1 eV lower (about 14% of a typical barrier) in 24, and that much higher in 11. Only 10 of the lower ones were converged saddles that lead to the products, and those were at most 0.5 eV lower.", "As a test of the program alone, VASP made r²SCAN+rVV10 single points on the same structures for 1099 steps of smaller fragments without spin. Its barriers differed from our DFT code's by a mean 0.004 eV (0.6% of their mean size), and by at most 0.03."], "outcome": "The top is a saddle that was converged on DFT's forces, with a negative curvature along its mode. DFT relaxations from its two sides gave the structures before and after it. Those could stop at 0.05 eV/Å, so either may be a shelf and no true minimum.", "top_above_the_reactants_eV": {"rev-vdW-DF2": 0.25, "r²SCAN+rVV10": 0.26, "optB88-vdW": 0.19, "RPBE": 0.22, "range": "0.07 eV, 30% of their mean size (0.07 eV without RPBE)"}, "reaction_energy_eV": {"rev-vdW-DF2": -0.98, "r²SCAN+rVV10": -1.04, "optB88-vdW": -1.03, "RPBE": -1.25, "range": "0.27 eV, 25% of their mean size (0.06 eV without RPBE)", "signs": "agree"}, "rates": {"about": "By transition-state theory, at kT/h over the highest in free energy of the top and the two sides, with no tunnelling, diffusion or count of equivalent paths. Where two fragments meet, a constant is per site, and is to be multiplied by both coverages. The adsorbate's atoms vibrate harmonically on a rigid slab, with imaginary modes and those under 50 cm⁻¹ raised to that, which understates the entropy of what is loosely bound.", "°C": [200, 300, 400], "forward": {"rev-vdW-DF2_zero_point_change_to_the_top_eV": -0.03, "rev-vdW-DF2_prefactor_over_the_top_at_300_°C_per_s": "9.6e+12", "log10_rate_constant_per_s": {"rev-vdW-DF2": [10.6, 11.0, 11.4], "r²SCAN+rVV10": [10.5, 11.0, 11.3], "optB88-vdW": [11.3, 11.6, 11.8], "RPBE": [10.9, 11.3, 11.6], "range": [0.8, 0.6, 0.5], "range_without_RPBE": [0.8, 0.6, 0.5]}}, "backward": {"rev-vdW-DF2_zero_point_change_to_the_top_eV": -0.04, "rev-vdW-DF2_prefactor_over_the_top_at_300_°C_per_s": "7.3e+11", "log10_rate_constant_per_s": {"rev-vdW-DF2": [-0.8, 1.4, 2.9], "r²SCAN+rVV10": [-1.5, 0.8, 2.5], "optB88-vdW": [-0.7, 1.5, 3.0], "RPBE": [-3.5, -0.8, 1.1], "range": [2.8, 2.3, 1.9], "range_without_RPBE": [0.8, 0.7, 0.5]}}}, "in_rev-vdW-DF2": {"apart": {"acac*": "C to 1 Al (×3); O to 2 Al (×2)", "CH3CCHC(CH3)O*": "C to 2 Al; C to 1 Al; O to 1 Al", "O*": "O to 2 Al"}, "along_the_path": {"before": {"eV_against_the_top_on_the_structures_mesh": -0.22, "parting_C5–O6_Å": 1.55, "bonded": "C to 1 Al (×3); O to 2 Al (×2)"}, "top": {"eV_against_the_top_on_the_structures_mesh": 0.0, "parting_C5–O6_Å": 2.06, "bonded": "C to 1 Al (×3); O to 2 Al (×2)"}, "after": {"eV_against_the_top_on_the_structures_mesh": -0.68, "parting_C5–O6_Å": 3.25, "bonded": "C to 2 Al; O to 2 Al (×2); C to 1 Al"}}, "at_the_top": {"bonds_to_the_slab_Å": {"C5–Al(s)": [2.05], "O6–Al(s)": [1.81, 1.81], "C7–Al(s)": [2.06], "C9–Al(s)": [2.14], "O14–Al(s)": [1.81, 2.04]}, "own_bonds_Å": {"C1–C5": 1.49, "C5–C7": 1.46, "C7–C9": 1.59, "C9–C10": 1.52, "C9–O14": 1.49}, "bader_charge_e": -3.93, "bader_charges_e": {"C1": 0.05, "C5": -0.42, "O6": -1.5, "C7": -0.56, "C9": -0.16, "C10": 0.03, "O14": -1.39}, "work_function_eV": {"clean": 4.22, "with_it": 3.94}, "largest_move_of_a_slab_atom_Å": 0.3, "wavenumbers_cm-1": "180i 141 146 154 192 225 259 268 275 304 348 412 457 468 506 551 558 668 729 797 895 942 976 1001 1041 1067 1104 1172 1238 1335 1344 1401 1418 1423 1430 2894 2899 2917 2955 2966 2994 2997", "structure_Å": "C1 0.00 0.00 3.17; H2 0.96 -0.12 3.71; H3 -0.18 1.08 3.05; H4 -0.80 -0.43 3.79; C5 0.18 -0.73 1.88; O6 -1.64 -0.04 1.20; C7 0.21 -2.18 1.86; H8 -0.31 -2.69 2.69; C9 1.68 -2.75 1.72; C10 2.19 -3.24 3.06; H11 2.13 -2.45 3.83; H12 3.24 -3.57 2.98; H13 1.59 -4.10 3.39; O14 2.52 -1.58 1.32; Al(s) 1.34 -0.31 0.24; Al(s) -1.22 1.30 0.04; Al(s) -2.71 -0.92 0.03; Al(s) -0.41 -2.62 -0.05; Al(s) 1.94 -4.12 0.10; Al(s) 3.66 -1.82 -0.06"}}, "run_times": ["a search for a fragment's poses with the learned potential PET-MAD (98 atoms): 525 s on 16 vCPUs (Intel Xeon).", "a search for a step's saddles with the learned potential PET-MAD (98 atoms): 569 s on 16 vCPUs (AMD EPYC).", "rev-vdW-DF2 search for a saddle and its ends in our DFT code, with the learned potential PET-MAD choosing the steps, 2 runs (98 atoms): 377 to 777 s each on 16 vCPUs (AMD EPYC).", "rev-vdW-DF2 relaxation of a slab in our DFT code (84 atoms): 53 s on 16 vCPUs (Intel Xeon).", "rev-vdW-DF2 single point on a slab in our DFT code, with a search for lower electronic states, 3 runs (84 to 98 atoms): 37 to 540 s each on 16 vCPUs (AMD EPYC, Intel Xeon).", "r²SCAN+rVV10 single point on a slab in our DFT code, with a search for lower electronic states, 2 runs (84 to 98 atoms): 130 to 218 s each on 16 vCPUs (AMD EPYC, Intel Xeon).", "optB88-vdW single point on a slab in our DFT code, with a search for lower electronic states, 2 runs (84 to 98 atoms): 58 to 73 s each on 16 vCPUs (Intel Xeon).", "RPBE single point on a slab in our DFT code, with a search for lower electronic states, 2 runs (84 to 98 atoms): 44 to 49 s each on 16 vCPUs (Intel Xeon).", "searches for saddles and their ends with a learned potential, and not DFT (98 atoms): 12 s on one shared H100.", "rev-vdW-DF2 force constants of an adsorbate by finite differences in our DFT code, 3 runs (98 atoms): 354 to 495 s each on 16 vCPUs (AMD EPYC, Intel Xeon)."]}